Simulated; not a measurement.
{"formula": "Ca3ZnAl4O10", "space_group": "Pca2_1", "property": "large polarons", "method": {"name": "r²SCAN, by Fröhlich's model and Feynman's solution of it, from the band masses, the Born charges and the vibrations at Γ", "program": "dft", "known_error": "In our tests on six simple semiconductors and halides, the electrons' coupling lay within 20% of the value that follows from measurements in five (listed by Devreese, arXiv:cond-mat/0004497) and was half of it in CuCl (whose measured phonon we took from memory), and holes, edges of d or f bands and compounds of Pb, Bi or Po weren't tested."}, "notes": ["Masses are in electron masses, at the polar phonons' energy from each band edge, and α is the Fröhlich coupling. The model leaves out short-range forces, which can trap a carrier whatever its α.", "The remaining notes are on the crystal's structure and ground state.", "The gap in r²SCAN is typically 20 to 30% too narrow, by our tests."], "caution": "Some of these results are doubtful; see the notes after them.", "values": {"electron_frohlich_coupling": 2.44, "electron_polaron_binding_meV": 153, "electron_polaron_mass_m_e": 0.74, "hole_frohlich_coupling": 12.4, "hole_polaron_binding_meV": null, "hole_polaron_mass_m_e": null, "mean_longitudinal_polar_phonon_meV": 61}, "structure": {"cell": {"a": 16.749, "b": 5.124, "c": 10.688}, "sites": [["Ca", "4a", 0.1059, 0.2094, 0], ["Ca", "4a", 0.1096, 0.2089, 0.3517], ["Ca", "4a", 0.2087, 0.2294, 0.6612], ["Zn", "4a", 0.0797, 0.6485, 0.5221], ["Al", "4a", 0.0302, 0.1361, 0.6748], ["Al", "4a", 0.0754, 0.6338, 0.8207], ["Al", "4a", 0.1646, 0.764, 0.1718], ["Al", "4a", 0.248, 0.7038, 0.9209], ["O", "4a", 0.0045, 0.5098, 0.9235], ["O", "4a", 0.0579, 0.4666, 0.6806], ["O", "4a", 0.0716, 0.9293, 0.1721], ["O", "4a", 0.0719, 0.9749, 0.8078], ["O", "4a", 0.0851, 0.0151, 0.5471], ["O", "4a", 0.1656, 0.4272, 0.1715], ["O", "4a", 0.1697, 0.5087, 0.8622], ["O", "4a", 0.181, 0.4854, 0.4799], ["O", "4a", 0.212, 0.9115, 0.0408], ["O", "4a", 0.2143, 0.9076, 0.301]], "relaxed_in": "r²SCAN", "starting_structure": "a calculated one from the Materials Project"}, "ground_state": {"method": "r²SCAN", "program": "dft", "energy_above_hull_meV_per_atom": 9, "magnetic_order": "none"}, "notes_on_the_results": {"notes": ["ε∞ is 2.95 and ε₀ is 9.35, and 1/ε∞ − 1/ε₀, as a mean over directions, is 0.232. The longitudinal polar modes that screen most lie between 27 and 113 meV. One mean stands for them only roughly.", "Electrons, at Γ: the conductivity mass is 0.45, and α uses ⟨√m⟩² = 0.45. Summed over the polar modes, α is 2.44, and with a mean phonon of 61 meV the length √(ħ/2mω) is 11.8 Å. The polaron is bound by 153 meV, and its mass is 0.74.", "Holes, at Γ: the conductivity mass is 5.4, and α uses ⟨√m⟩² = 11, over 2 bands. Summed over the polar modes, α is 12.39, and with a mean phonon of 60 meV the length √(ħ/2mω) is 2.4 Å. The polaron is bound by 1150 meV, and its mass is 4700. With the band's anisotropy, the coupling is taken to add to the polaron's mass as α = 15.26 would in a round band. The bands' mixing, which is left out, would make the polaron heavier. By direction and band, the masses run from about 2.0 to 190 or more, so one mass stands for them only roughly. The polaron's binding and mass count as no value, since so strongly coupled a carrier may well trap itself and hop, which a large polaron's model doesn't describe."]}, "run_times": {"this_property": ["r²SCAN DFPT Γ-point phonons, permittivity and Born charges with their ground state (72 atoms, 12 k-points, further k-points of its own for the field's response): 17 min on 16 vCPUs (Intel Xeon).", "r²SCAN single point with band energies (72 atoms, 12 k-points, bands at 56 k-points): 63 s on 16 vCPUs (AMD EPYC).", "Together these used 4.7 vCPU-hours."]}}